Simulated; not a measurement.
{"material": "amorphous SiO₂/largely crystalline HfO₂ with an oxide layer of 75% Mo and 25% La", "family": "dipole layers between amorphous silica and largely crystalline hafnia", "design": {"dopant": "Mo", "codopant": "La", "share": 25}, "added_cations_1e14_per_cm2": {"La": 1.81, "Mo": 5.44}, "method": "Learned potentials made this structure. NEP89 quenched the two films, and PET-MAD relaxed them, and then, with every mass set to 25 u, melted the middle of the stack at 5000 K, held it at 3200 K for 4.5 ps, cooled it to 1400 K in 9 ps and then to 100 K, and relaxed it. r²SCAN at 500 eV (PAW, Γ point, dipole correction) then relaxed it for up to 12 steps, towards 0.12 eV/Å. Atoms tagged 0 stayed where the potentials put them, and those tagged 2 moved as one body. The undoped stacks' and crystalline oxides' values were calculated beforehand in the DFT code, with the same PAW files. A threshold shift is the vacuum step of a blank, which is the same stack with a layer of HfO₂, less this stack's.", "check_against_measurements": "This method missed its check: for six elements, differences between mean shifts were 0.32 V off, where 0.25 was allowed and predicting no change gives 0.44. That supports a large change's direction, and not its size. The other quantities are unchecked. No measured shift was compared for Mo.", "limits": "There is no silicon channel, gate metal or fixed charge, and the layer was put at the interface by hand. The potentials have no explicit long-range electrostatics. PET-MAD's energies favour large dipoles more than r²SCAN's do, so it probably exaggerates differences between layers. The slab's free faces can set its gap. The melt's height is fixed by an assumed volume for each oxide, which the added thickness mostly repeats.", "note": "This is one small glass. Its step scatters from glass to glass by 0.6 to 1.2 V, depending on the layer, so only the mean of many is a prediction. A state's shares are as the DFT code divides it among the atoms, and another division would give other shares.", "zero_of_the_shifts": "The blank only adds HfO₂ to HfO₂, which should shift nothing, yet its vacuum step lies 0.26 ± 0.05 V from that of the stack with no layer, for an unknown cause. So the zero of these shifts is unsure by about that much, and those from the blank were mostly more negative than the measured ones.", "threshold_shift_of_all_cells_V": {"mean": -0.326, "standard_error": 0.084, "cells": 125, "mean_from_the_stack_with_no_layer": -0.053}, "r2SCAN": {"vacuum_step_hafnia_less_silica_eV": -1.767, "slab_gap_eV": 2.207, "highest_filled_state_shares": {"O": 0.94, "Si": 0.03, "Hf": 0.0, "Mo": 0.0, "La": 0.02}, "lowest_empty_state_shares": {"O": 0.37, "Si": 0.0, "Hf": 0.05, "Mo": 0.58, "La": 0.0}, "threshold_shift_V": 0.149, "largest_force_left_eV_per_angstrom": 0.837, "dopants": {"La": {"effective_coordination_number": 5.23, "oxygen_bond_angstrom": 2.408, "share_of_its_oxygens_on_Si": 0.64, "share_of_its_oxygens_on_Hf": 0.09}, "Mo": {"effective_coordination_number": 4.3, "oxygen_bond_angstrom": 1.807, "share_of_its_oxygens_on_Si": 0.21, "share_of_its_oxygens_on_Hf": 0.46}}, "Si_O_Si_bridges": 42, "oxygens_on_one_Si": 12, "O_O_bonds": 0}, "structure_from_the_learned_potentials": {"cell_angstrom": [10.5, 10.5, 30.0], "elements": "O O O O Si O Si O O O O O Si O O Si Si Si O Si Si O O O Si O Si O O Si O O O Si O O O O O Si Si O O Si O O O O O Si Si O O O O O O Si Si O Si O O O Si Si O O Si O O Si O O Hf Hf O O O O O O O O O Hf Hf O Hf O Hf Hf Hf Hf O O Hf O Hf O O O O O O O O Hf Hf O Hf Hf Hf O O O Hf O O O O O O Hf O Hf O O O O O O Hf Hf O O O Hf O O O O Hf Hf O Mo La Mo O O O O O Mo O O Mo O O O Mo O O Mo O O La O O O O O O", "tags": "10110000110111101011100100001110110111110001000101110100000011100101001011211212112221121211122221221211121222221122222121121111121221211112221211111111111111111111111111111", "positions_angstrom": [[4.92, 7.876, 10.061], [8.443, 6.073, 7.587], [4.686, 7.482, 13.163], [3.532, 9.942, 10.215], [9.724, 2.888, 8.068], [2.887, 0.908, 7.773], [4.263, 3.494, 6.74], [10.034, 6.24, 5.577], [0.756, 9.228, 9.867], [3.392, 8.954, 14.979], [4.219, 4.968, 6.074], [8.266, 6.739, 10.244], [3.453, 1.843, 9.076], [7.546, 8.216, 12.354], [1.135, 9.357, 16.344], [7.697, 0.242, 5.598], [2.554, 0.403, 11.18], [8.454, 5.959, 5.954], [9.426, 3.711, 11.626], [2.562, 8.542, 16.334], [5.107, 9.455, 10.25], [3.634, 6.554, 7.935], [2.22, 6.694, 5.771], [4.051, 5.622, 10.508], [1.938, 1.7, 6.686], [7.77, 4.581, 5.363], [6.352, 8.117, 5.857], [4.83, 7.526, 5.713], [7.67, 4.351, 9.69], [4.974, 1.289, 11.694], [2.376, 5.904, 12.782], [3.028, 2.708, 5.984], [8.896, 8.873, 8.793], [7.656, 5.846, 9.024], [8.655, 2.882, 6.881], [9.187, 2.193, 9.443], [5.818, 9.64, 14.625], [6.06, 5.979, 8.722], [2.202, 1.633, 10.138], [9.11, 3.718, 10.062], [7.491, 9.409, 8.241], [9.236, 10.458, 5.154], [0.541, 7.594, 7.672], [0.078, 9.471, 11.354], [6.641, 9.567, 5.125], [3.904, 3.24, 8.333], [10.012, 4.357, 8.703], [6.387, 9.88, 9.345], [6.643, 8.289, 7.44], [4.637, 6.507, 9.236], [8.874, 4.372, 13.026], [10.138, 7.967, 11.799], [7.672, 0.173, 7.232], [9.377, 10.483, 11.539], [0.144, 10.117, 7.439], [0.609, 8.67, 5.27], [5.844, 3.1, 6.569], [0.024, 8.908, 8.52], [0.727, 7.261, 6.071], [7.322, 1.73, 5.046], [8.662, 7.239, 11.785], [2.188, 6.991, 16.345], [6.981, 1.867, 15.315], [1.306, 0.767, 5.514], [0.179, 10.134, 5.809], [4.866, 8.348, 14.552], [0.671, 2.4, 7.487], [8.883, 5.948, 12.758], [3.73, 6.478, 6.338], [7.495, 7.1, 5.312], [4.788, 1.726, 10.106], [7.357, 3.101, 5.952], [2.763, 0.174, 19.553], [10.369, 1.96, 21.223], [7.436, 7.198, 24.526], [0.903, 3.927, 20.787], [9.92, 3.724, 19.341], [8.583, 1.948, 24.954], [10.284, 5.576, 17.678], [8.91, 3.7, 23.141], [7.832, 0.231, 19.196], [8.842, 8.806, 17.44], [3.333, 5.445, 24.952], [0.936, 3.696, 22.948], [0.896, 8.948, 24.907], [1.178, 0.177, 20.881], [9.052, 1.852, 19.51], [8.585, 8.946, 24.954], [6.516, 3.669, 20.77], [6.184, 3.7, 22.942], [3.711, 8.828, 19.582], [5.592, 5.958, 17.051], [6.431, 7.018, 20.847], [7.436, 3.698, 24.528], [3.339, 8.952, 24.95], [6.143, 8.95, 24.895], [4.775, 8.95, 23.421], [3.755, 2.043, 17.865], [10.027, 8.949, 23.432], [3.338, 1.949, 24.95], [7.374, 3.944, 13.451], [3.655, 3.698, 23.133], [2.596, 7.125, 19.301], [7.51, 5.392, 20.67], [5.033, 5.48, 21.334], [3.659, 7.199, 23.141], [9.802, 3.764, 14.208], [4.775, 1.95, 23.421], [7.438, 0.197, 24.527], [0.894, 1.95, 24.909], [10.026, 1.949, 23.433], [2.188, 3.697, 24.531], [6.495, 0.12, 20.739], [9.794, 1.919, 17.208], [8.908, 7.202, 23.136], [6.138, 5.449, 24.898], [2.188, 7.198, 24.532], [6.185, 7.197, 22.94], [0.937, 7.201, 22.947], [2.42, 2.263, 20.619], [3.658, 0.201, 23.134], [1.971, 4.389, 19.044], [4.788, 3.586, 19.636], [2.193, 0.198, 24.533], [2.276, 8.884, 21.054], [9.207, 9.056, 19.474], [0.476, 1.397, 14.834], [10.416, 0.217, 19.32], [5.052, 1.695, 21.205], [0.891, 5.453, 24.899], [5.062, 8.933, 21.169], [8.581, 5.451, 24.951], [4.772, 5.448, 23.423], [1.086, 7.164, 20.839], [6.142, 1.951, 24.894], [5.213, 6.998, 19.152], [10.303, 5.509, 21.35], [1.775, 5.29, 17.267], [7.575, 8.68, 20.644], [8.911, 0.198, 23.142], [0.937, 0.197, 22.952], [6.186, 0.198, 22.941], [3.687, 5.41, 19.76], [10.022, 5.452, 23.427], [7.614, 1.937, 21.04], [8.738, 4.706, 18.029], [5.04, 0.499, 16.424], [6.019, 3.089, 14.505], [4.696, 4.58, 13.17], [5.338, 7.326, 15.732], [7.567, 3.337, 18.894], [10.274, 9.096, 21.333], [5.161, 0.254, 19.14], [3.996, 5.93, 12.368], [9.11, 9.864, 14.832], [6.016, 1.99, 12.669], [3.873, 1.776, 19.59], [9.864, 7.254, 15.324], [4.49, 2.272, 14.904], [5.57, 10.213, 11.638], [10.374, 2.693, 15.702], [2.319, 5.438, 21.237], [1.319, 3.706, 16.158], [9.875, 8.804, 15.977], [3.857, 5.25, 17.595], [1.438, 10.112, 12.018], [7.668, 10.382, 12.97], [3.493, 1.108, 12.317], [7.455, 5.986, 17.93], [8.619, 3.983, 16.485], [10.358, 7.49, 19.343], [5.928, 4.44, 15.752], [3.573, 9.115, 17.489]]}, "structure_after_r2SCAN": {"cell_angstrom": [10.5, 10.5, 30.0], "elements": "O O O O Si O Si O O O O O Si O O Si Si Si O Si Si O O O Si O Si O O Si O O O Si O O O O O Si Si O O Si O O O O O Si Si O O O O O O Si Si O Si O O O Si Si O O Si O O Si O O Hf Hf O O O O O O O O O Hf Hf O Hf O Hf Hf Hf Hf O O Hf O Hf O O O O O O O O Hf Hf O Hf Hf Hf O O O Hf O O O O O O Hf O Hf O O O O O O Hf Hf O O O Hf O O O O Hf Hf O Mo La Mo O O O O O Mo O O Mo O O O Mo O O Mo O O La O O O O O O", "tags": "10110000110111101011100100001110110111110001000101110100000011100101001011211212112221121211122221221211121222221122222121121111121221211112221211111111111111111111111111111", "positions_angstrom": [[4.979, 7.831, 10.03], [8.443, 6.073, 7.587], [4.692, 7.526, 12.909], [3.55, 9.871, 10.233], [9.724, 2.888, 8.068], [2.887, 0.908, 7.773], [4.263, 3.494, 6.74], [10.034, 6.24, 5.577], [0.8, 9.194, 9.853], [3.417, 8.952, 14.711], [4.219, 4.968, 6.074], [8.165, 6.856, 10.201], [3.449, 1.837, 9.056], [7.573, 8.334, 12.354], [1.237, 9.354, 16.142], [7.697, 0.242, 5.598], [2.583, 0.356, 11.177], [8.454, 5.959, 5.954], [9.714, 3.878, 11.554], [2.641, 8.498, 16.096], [5.13, 9.414, 10.243], [3.634, 6.554, 7.935], [2.22, 6.694, 5.771], [3.999, 5.588, 10.427], [1.938, 1.7, 6.686], [7.77, 4.581, 5.363], [6.352, 8.117, 5.857], [4.83, 7.526, 5.713], [7.72, 4.425, 9.794], [5.014, 1.268, 11.616], [2.758, 5.453, 13.0], [3.028, 2.708, 5.984], [8.902, 8.898, 8.803], [7.647, 5.867, 9.022], [8.655, 2.882, 6.881], [9.176, 2.235, 9.462], [5.791, 9.719, 14.327], [6.055, 5.912, 8.681], [2.227, 1.593, 10.147], [9.176, 3.777, 10.06], [7.491, 9.409, 8.241], [9.236, 10.458, 5.154], [0.541, 7.594, 7.672], [0.121, 9.425, 11.334], [6.641, 9.567, 5.125], [3.904, 3.24, 8.333], [10.012, 4.357, 8.703], [6.372, 9.884, 9.317], [6.643, 8.289, 7.44], [4.653, 6.48, 9.199], [9.101, 4.463, 12.961], [10.127, 7.931, 11.75], [7.672, 0.173, 7.232], [9.446, 10.471, 11.448], [0.144, 10.117, 7.439], [0.609, 8.67, 5.27], [5.844, 3.1, 6.569], [0.024, 8.908, 8.52], [0.727, 7.261, 6.071], [7.322, 1.73, 5.046], [8.603, 7.296, 11.74], [2.295, 6.947, 16.094], [6.762, 1.793, 15.208], [1.306, 0.767, 5.514], [0.179, 10.134, 5.809], [4.917, 8.378, 14.292], [0.671, 2.4, 7.487], [8.676, 5.962, 12.668], [3.73, 6.478, 6.338], [7.495, 7.1, 5.312], [4.789, 1.688, 10.044], [7.357, 3.101, 5.952], [2.997, 0.192, 19.204], [10.67, 1.931, 20.9], [7.747, 7.178, 24.201], [1.178, 3.914, 20.449], [10.138, 3.713, 19.071], [8.895, 1.928, 24.629], [10.561, 5.24, 17.12], [9.221, 3.679, 22.816], [8.125, 0.187, 18.93], [8.989, 8.649, 17.213], [3.644, 5.424, 24.626], [1.247, 3.675, 22.623], [1.208, 8.927, 24.581], [1.464, 0.176, 20.552], [9.35, 1.801, 19.222], [8.896, 8.926, 24.629], [6.813, 3.642, 20.46], [6.495, 3.68, 22.616], [3.982, 8.886, 19.274], [5.868, 6.086, 16.799], [6.734, 6.985, 20.526], [7.747, 3.678, 24.202], [3.65, 8.931, 24.625], [6.454, 8.929, 24.57], [5.086, 8.93, 23.096], [3.959, 2.121, 17.604], [10.338, 8.928, 23.107], [3.65, 1.928, 24.625], [7.805, 3.616, 13.403], [3.966, 3.678, 22.808], [2.974, 7.138, 19.059], [7.797, 5.36, 20.35], [5.316, 5.482, 21.001], [3.971, 7.178, 22.816], [10.18, 4.192, 14.1], [5.086, 1.93, 23.095], [7.75, 0.177, 24.202], [1.206, 1.929, 24.584], [10.338, 1.929, 23.108], [2.5, 3.676, 24.206], [6.786, 0.094, 20.43], [10.283, 2.021, 16.981], [9.219, 7.181, 22.81], [6.45, 5.429, 24.573], [2.5, 7.178, 24.206], [6.497, 7.176, 22.614], [1.249, 7.181, 22.622], [2.725, 2.237, 20.361], [3.97, 0.181, 22.809], [2.23, 4.383, 18.686], [5.086, 3.562, 19.325], [2.504, 0.178, 24.207], [2.58, 8.906, 20.754], [9.507, 8.987, 19.186], [0.376, 1.57, 14.378], [10.689, 0.165, 18.998], [5.364, 1.719, 20.907], [1.202, 5.432, 24.574], [5.369, 8.909, 20.84], [8.892, 5.431, 24.625], [5.084, 5.428, 23.098], [1.41, 7.146, 20.507], [6.454, 1.931, 24.569], [5.593, 6.943, 18.77], [10.612, 5.5, 21.024], [2.106, 5.12, 16.851], [7.884, 8.639, 20.364], [9.223, 0.178, 22.816], [1.248, 0.177, 22.626], [6.498, 0.177, 22.616], [3.981, 5.387, 19.416], [10.334, 5.431, 23.101], [7.916, 1.919, 20.747], [8.975, 4.477, 17.584], [4.673, 0.684, 15.778], [6.167, 3.178, 14.282], [5.341, 4.736, 12.851], [5.464, 7.374, 15.44], [7.818, 3.247, 18.549], [10.581, 9.045, 21.006], [5.386, 0.257, 18.879], [4.188, 5.856, 12.262], [9.156, 10.022, 14.792], [6.097, 2.047, 12.48], [4.171, 1.765, 19.304], [9.858, 7.379, 14.894], [4.479, 2.649, 14.497], [5.612, 10.208, 11.599], [10.634, 2.853, 15.42], [2.617, 5.386, 20.893], [1.816, 3.549, 15.69], [9.973, 8.823, 15.734], [4.161, 5.257, 17.248], [1.473, 10.062, 12.019], [7.752, 10.524, 12.896], [3.555, 1.066, 12.297], [7.812, 5.832, 17.491], [8.778, 3.665, 16.06], [10.719, 7.448, 18.971], [6.223, 4.539, 15.482], [3.682, 9.102, 17.196]]}, "run_times": ["melt and quench of 2 cells with the learned potential PET-MAD, 64 runs (173 atoms): 2,351 to 5,609 s each on 4 vCPUs (AMD EPYC, Intel Xeon).", "r²SCAN relaxation, 127 runs (173 atoms): 161 to 933 s each on 16 vCPUs (AMD EPYC, Intel Xeon).", "HSE06 single point, 4 runs (173 atoms): 524 to 1,061 s each on 16 vCPUs (AMD EPYC, Intel Xeon)."]}